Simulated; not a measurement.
{"formula": "BaV10O17", "space_group": "C2/c", "property": "refractive index and optical absorption", "method": {"name": "r²SCAN+U by independent particles, moved to HSE06's gap, without excitons, local fields, phonons or spin–orbit coupling", "program": "dft", "known_error": "We have no test on magnets, and in our tests on 54 other crystals with direct gaps over 1.2 eV, it missed the refractive index measured below the gap by 3% on average."}, "notes": ["HSE06 can hold up moments and open a false gap in a compound that is really a metal, as many with one d electron or a mixed valence are.", "The onsets share the error of HSE06's gap. In our tests on seven magnetic oxides of Ti or V, HSE06's gap was 0.9 to 2.2 eV wider than the measured one.", "Coordinates of k are in the reciprocal axes of the conventional cell.", "The remaining notes are on the crystal's structure and ground state.", "In our tests on oxides, the gap in r²SCAN with a U missed measured ones by 0.5 eV on average, and was about as often too wide as too narrow.", "r²SCAN+U can choose the wrong magnetic order, or give one to a crystal that really has none."], "caution": "Some of these results are doubtful; see the notes after them.", "values": {"refractive_index_at_long_wavelengths": 2.56, "electronic_permittivity": 6.55, "refractive_index_at_589_nm": 3.42, "refractive_index_at_589_nm_by_polarisation": {"at 11° from a": 2.79, "along b": 3.09, "at 51° from c": 4.22}, "birefringence_at_long_wavelengths": 0.523, "birefringence_at_589_nm": 1.429, "abbe_number": null, "onset_of_direct_absorption_at_1_per_μm_eV": 2.05, "onset_above_band_gap_eV": 0.08, "onset_of_direct_absorption_at_10_per_μm_eV": 2.24, "direct_absorption_at_589_nm_per_μm": 3.5, "efficiency_of_an_ideal_solar_cell_0.5_μm_thick_by_direct_absorption_percent": 21.1}, "structure": {"cell": {"a": 18.831, "b": 5.963, "c": 14.054, "beta": 129.77}, "sites": [["Ba", "4e", 0, 0.1212, 0.25], ["V", "8f", 0.0889, 0.3694, 0.1026], ["V", "8f", 0.0919, 0.3692, 0.9148], ["V", "8f", 0.093, 0.1234, 0.5926], ["V", "8f", 0.2283, 0.3784, 0.8805], ["V", "8f", 0.233, 0.1256, 0.3922], ["O", "4e", 0, 0.6287, 0.25], ["O", "8f", 0.0347, 0.1346, 0.9619], ["O", "8f", 0.0404, 0.3886, 0.4633], ["O", "8f", 0.1289, 0.1176, 0.2121], ["O", "8f", 0.1427, 0.3709, 0.7192], ["O", "8f", 0.1741, 0.137, 0.9194], ["O", "8f", 0.1739, 0.3904, 0.4184], ["O", "8f", 0.1943, 0.3674, 0.1025], ["O", "8f", 0.2019, 0.1283, 0.6076]], "relaxed_in": "r²SCAN+U (U = 1 eV on V)", "starting_structure": "a calculated one from the Materials Project"}, "ground_state": {"method": "r²SCAN+U", "program": "dft", "energy_above_hull_meV_per_atom": 0, "magnetic_order": "ferrimagnetic", "kind_of_order_is_decided_in_this_method": false}, "notes_on_the_results": {"notes": ["Every transition is moved up by 1.14 eV, which makes the least direct gap 1.99 eV, as in HSE06. The band gap in HSE06 is 1.97 eV, and without phonons nothing is absorbed between the two.", "The transition across r²SCAN+U's least direct gap, at the zone-boundary point k = (1, 0, 0), is forbidden or nearly so: its Kane energy 2|p|²/m is under 0.01 eV. The first transition at that point whose mean Kane energy is 1 eV or more lies 0.68 eV higher.", "The polarisations' onsets lie close together: their spread, from where one reaches 1 per μm to where all do, is 0.01 eV.", "Up to 9 eV, the mean ε₂, smoothed, has a peak of 13 at 2.6 eV.", "Light of 589 nm lies above the direct gap, so the index there is the real part of a complex one, which we haven't tested and which can change fast with the wavelength. The mean index rises by 1.1521 from 656 to 486 nm, for an Abbe number of 2.1, which doesn't count, since the crystal absorbs at or near those wavelengths.", "Sunlight (AM1.5G) offers 15.3 mA/cm² above the band gap of 1.97 eV, of which a film 500 nm thick on a mirror, with no reflection at its front, absorbs 13.8. With only the radiative loss of a perfect absorber with that gap, a film's efficiency would be 21.1%. That is as uncertain as the absorption near the edge.", "The shift exceeds the gap that it corrects, so the strength of the absorption near the edge is uncertain. Where that absorption is strong, the index is uncertain too, even at long wavelengths. In a magnet one shift for all transitions is crude, and those within an ion's own shell, which colour many such crystals, are missing.", "The remaining notes are on the crystal's structure and ground state.", "The magnetic order is undecided, since the lowest states are too close to rank with confidence."]}, "run_times": {"this_property": ["HSE06 single point with band energies (56 atoms, 10 k-points, bands at 5 k-points, spin-polarised): 4.2 min on 32 vCPUs (AMD EPYC).", "r²SCAN+U single point with independent-particle optics, 2 runs (56 atoms, 80 k-points, spin-polarised): 6.8 min (1 k-point for the optics, 178 empty bands) and 4.5 h (252 empty bands) on 16 vCPUs (AMD EPYC).", "Together these used 76 vCPU-hours."]}}